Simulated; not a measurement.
{"material": "amorphous Ta₀.₇Dy₀.₃O₂.₂ on GaN", "family": "amorphous insulators on GaN and silicon carbide", "design": {"channel": "GaN", "host": "Ta", "guest": "Dy", "share": 0.3, "nitrogen": 0}, "what": "one periodic stack of amorphous Ta₀.₇Dy₀.₃O₂.₂ and GaN(0001), with two interfaces", "formula": "Dy9Ga120Ta21H18N120O75", "method": "Quenched from the melt with the learned potential PET-MAD, and partly relaxed in r²SCAN (our DFT code) with the channel's inner planes held. The barriers use this stack's line-up, HSE06 edges for the channel, and dielectric-dependent PBE0 edges for the vibrating glass. The channel is two mirrored halves, whose backs are capped with hydrogen and face each other across a gap.", "check_against_measurements": {"summary": "Barriers for holes were compared with 18 photoemission values from three groups, mostly of simple oxides on GaN. A change of insulator within one group's values was 0.63 eV off, against 1.03 eV for predicting no change, but among the metal oxides alone it was hardly better than predicting no change. Barriers for electrons failed the same check (1.6 eV off, no better than no change), and oxynitrides, the interface's own dipole and the other properties are unchecked.", "properties": {"barrier for holes": {"bar": "missed, with an error in a change of 0.63 eV, where 0.5 was allowed and predicting no change gives 1.03", "least_change_taken_as_resolved": "0.65 eV"}}, "failed": {"barrier for electrons": "an error in a change of 1.63 eV, against a bar of 0.50 and 1.60 for predicting no change"}}, "caveats": ["The learned potential treated Dy as Y. DFT has Dy with its 4f shell in the core, so the edges leave out any 4f levels.", "The hybrid's gaps of these glasses can miss those of real films by about 2 eV either way. Silica's is 9.9 eV against a measured 8.9 (Afanas'ev and Stesmans, 2000), and MgO's barriers on GaN are 2.3 eV for holes and 0.1 for electrons, against a measured 1.2 and 2.8 (Supardan and colleagues, 2019)."], "caution": "Some of these results are doubtful; see the notes after them.", "against_photoemission": "This very pair wasn't compared. In the check's Ta₂O₅ on GaN, the insulator's conduction edge over the channel's valence edge is 0.78 eV above one group's measured value, and the barrier for holes is 0.44 eV above one group's measured value. This design may miss by another amount.", "quench_ps": 13.8, "barriers_ev": {"electrons": 1.61, "holes": 1.072}, "r2scan_gap_at_one_k_point_ev": 2.348, "largest_force_left_ev_angstrom": 0.075, "structure_from_learned_potential": {"lattice_angstrom": [[9.567, 5.524, 0.0], [-9.567, 5.524, 0.0], [0.0, 0.0, 45.563]], "sites_fractional": [["Ga", 0.0029, 0.4982, 0.6162], ["Ga", 0.163, 0.831, 0.6167], ["Ga", 0.9967, 0.9966, 0.6142], ["Ga", 0.1691, 0.335, 0.6165], ["Ga", 0.3353, 0.6691, 0.6139], ["Ga", 0.3299, 0.1623, 0.6176], ["Ga", 0.4973, 0.494, 0.6173], ["Ga", 0.6656, 0.8329, 0.6152], ["Ga", 0.4996, 0.0036, 0.6142], ["Ga", 0.6683, 0.3349, 0.6146], ["Ga", 0.8332, 0.6653, 0.6147], ["Ga", 0.8335, 0.1647, 0.6159], ["N", 0.1661, 0.6669, 0.6017], ["N", 0.3292, 0.9973, 0.6019], ["N", 0.1657, 0.167, 0.6025], ["N", 0.334, 0.5005, 0.6015], ["N", 0.5012, 0.8365, 0.6017], ["N", 0.4976, 0.3261, 0.602], ["N", 0.6641, 0.6631, 0.6022], ["N", 0.8318, 0.9996, 0.6013], ["N", 0.67, 0.1685, 0.6008], ["N", 0.8371, 0.5009, 0.6018], ["N", 0.9977, 0.8305, 0.6007], ["N", 0.0005, 0.3308, 0.6023], ["Ga", 0.1662, 0.6671, 0.5589], ["Ga", 0.3323, 0.9999, 0.5591], ["Ga", 0.1672, 0.1673, 0.5593], ["Ga", 0.3336, 0.4996, 0.5589], ["Ga", 0.5004, 0.8339, 0.5586], ["Ga", 0.4992, 0.3319, 0.5592], ["Ga", 0.6659, 0.6656, 0.5591], ["Ga", 0.8331, 0.0002, 0.5586], ["Ga", 0.6676, 0.1672, 0.5585], ["Ga", 0.8342, 0.5002, 0.5588], ["Ga", 1.0, 0.8327, 0.5584], ["Ga", 0.0002, 0.3329, 0.5592], ["N", 0.0, 0.5, 0.5447], ["N", 0.1667, 0.8333, 0.5447], ["N", 0.0, 0.0, 0.5447], ["N", 0.1667, 0.3333, 0.5447], ["N", 0.3333, 0.6667, 0.5447], ["N", 0.3333, 0.1667, 0.5447], ["N", 0.5, 0.5, 0.5447], ["N", 0.6667, 0.8333, 0.5447], ["N", 0.5, 0.0, 0.5447], ["N", 0.6667, 0.3333, 0.5447], ["N", 0.8333, 0.6667, 0.5447], ["N", 0.8333, 0.1667, 0.5447], ["Ga", 0.0, 0.5, 0.5018], ["Ga", 0.1667, 0.8333, 0.5018], ["Ga", 0.0, 0.0, 0.5018], ["Ga", 0.1667, 0.3333, 0.5018], ["Ga", 0.3333, 0.6667, 0.5018], ["Ga", 0.3333, 0.1667, 0.5018], ["Ga", 0.5, 0.5, 0.5018], ["Ga", 0.6667, 0.8333, 0.5018], ["Ga", 0.5, 0.0, 0.5018], ["Ga", 0.6667, 0.3333, 0.5018], ["Ga", 0.8333, 0.6667, 0.5018], ["Ga", 0.8333, 0.1667, 0.5018], ["N", 0.1667, 0.6667, 0.4877], ["N", 0.3333, 1.0, 0.4877], ["N", 0.1667, 0.1667, 0.4877], ["N", 0.3333, 0.5, 0.4877], ["N", 0.5, 0.8333, 0.4877], ["N", 0.5, 0.3333, 0.4877], ["N", 0.6667, 0.6667, 0.4877], ["N", 0.8333, 1.0, 0.4877], ["N", 0.6667, 0.1667, 0.4877], ["N", 0.8333, 0.5, 0.4877], ["N", 0.0, 0.8333, 0.4877], ["N", 1.0, 0.3333, 0.4877], ["Ga", 0.1667, 0.6667, 0.4448], ["Ga", 0.3333, 1.0, 0.4448], ["Ga", 0.1667, 0.1667, 0.4448], ["Ga", 0.3333, 0.5, 0.4448], ["Ga", 0.5, 0.8333, 0.4448], ["Ga", 0.5, 0.3333, 0.4448], ["Ga", 0.6667, 0.6667, 0.4448], ["Ga", 0.8333, 1.0, 0.4448], ["Ga", 0.6667, 0.1667, 0.4448], ["Ga", 0.8333, 0.5, 0.4448], ["Ga", 0.0, 0.8333, 0.4448], ["Ga", 1.0, 0.3333, 0.4448], ["N", 0.0, 0.5, 0.4307], ["N", 0.1667, 0.8333, 0.4307], ["N", 0.0, 0.0, 0.4307], ["N", 0.1667, 0.3333, 0.4307], ["N", 0.3333, 0.6667, 0.4307], ["N", 0.3333, 0.1667, 0.4307], ["N", 0.5, 0.5, 0.4307], ["N", 0.6667, 0.8333, 0.4307], ["N", 0.5, 0.0, 0.4307], ["N", 0.6667, 0.3333, 0.4307], ["N", 0.8333, 0.6667, 0.4307], ["N", 0.8333, 0.1667, 0.4307], ["Ga", 0.0, 0.5, 0.3878], ["Ga", 0.1667, 0.8333, 0.3878], ["Ga", 0.0, 0.0, 0.3878], ["Ga", 0.1667, 0.3333, 0.3878], ["Ga", 0.3333, 0.6667, 0.3878], ["Ga", 0.3333, 0.1667, 0.3878], ["Ga", 0.5, 0.5, 0.3878], ["Ga", 0.6667, 0.8333, 0.3878], ["Ga", 0.5, 0.0, 0.3878], ["Ga", 0.6667, 0.3333, 0.3878], ["Ga", 0.8333, 0.6667, 0.3878], ["Ga", 0.8333, 0.1667, 0.3878], ["N", 0.1667, 0.6667, 0.3737], ["N", 0.3333, 1.0, 0.3737], ["N", 0.1667, 0.1667, 0.3737], ["N", 0.3333, 0.5, 0.3737], ["N", 0.5, 0.8333, 0.3737], ["N", 0.5, 0.3333, 0.3737], ["N", 0.6667, 0.6667, 0.3737], ["N", 0.8333, 1.0, 0.3737], ["N", 0.6667, 0.1667, 0.3737], ["N", 0.8333, 0.5, 0.3737], ["N", 0.0, 0.8333, 0.3737], ["N", 1.0, 0.3333, 0.3737], ["H", 0.3333, 1.0, 0.3514], ["H", 0.1667, 0.1667, 0.3514], ["H", 0.3333, 0.5, 0.3514], ["H", 0.5, 0.8333, 0.3514], ["H", 0.6667, 0.6667, 0.3514], ["H", 0.6667, 0.1667, 0.3514], ["H", 0.8333, 0.5, 0.3514], ["H", 0.0, 0.8333, 0.3514], ["H", 1.0, 0.3333, 0.3514], ["Ga", 0.9999, 0.4986, 0.9994], ["Ga", 0.1657, 0.8357, 0.0002], ["Ga", 0.9987, 0.0035, 0.0007], ["Ga", 0.1647, 0.3351, 0.0007], ["Ga", 0.329, 0.6682, 0.0016], ["Ga", 0.3321, 0.1655, 0.002], ["Ga", 0.4952, 0.4965, 0.002], ["Ga", 0.6597, 0.826, 0.9983], ["Ga", 0.5006, 0.0003, 0.002], ["Ga", 0.6659, 0.3336, 0.0007], ["Ga", 0.8363, 0.6721, 0.0002], ["Ga", 0.8292, 0.1642, 0.9992], ["N", 0.1611, 0.6682, 0.0146], ["N", 0.3319, 0.9992, 0.0151], ["N", 0.1667, 0.1692, 0.0141], ["N", 0.3318, 0.5017, 0.0149], ["N", 0.4993, 0.8319, 0.0142], ["N", 0.4992, 0.3322, 0.015], ["N", 0.6656, 0.6636, 0.0136], ["N", 0.8263, 0.9934, 0.0134], ["N", 0.6649, 0.1684, 0.0145], ["N", 0.8335, 0.5022, 0.013], ["N", 0.0007, 0.8372, 0.0144], ["N", 0.996, 0.3314, 0.0144], ["Ga", 0.1655, 0.6669, 0.0571], ["Ga", 0.3329, 0.9995, 0.0575], ["Ga", 0.1665, 0.1671, 0.0571], ["Ga", 0.3329, 0.5, 0.0574], ["Ga", 0.5005, 0.8329, 0.057], ["Ga", 0.5004, 0.3332, 0.0575], ["Ga", 0.6671, 0.6669, 0.0568], ["Ga", 0.8319, 0.9988, 0.0564], ["Ga", 0.667, 0.1672, 0.0571], ["Ga", 0.8339, 0.5006, 0.0565], ["Ga", 0.0005, 0.834, 0.0571], ["Ga", 0.9992, 0.3331, 0.0568], ["N", 0.0, 0.5, 0.071], ["N", 0.1667, 0.8333, 0.071], ["N", 0.0, 0.0, 0.071], ["N", 0.1667, 0.3333, 0.071], ["N", 0.3333, 0.6667, 0.071], ["N", 0.3333, 0.1667, 0.071], ["N", 0.5, 0.5, 0.071], ["N", 0.6667, 0.8333, 0.071], ["N", 0.5, 0.0, 0.071], ["N", 0.6667, 0.3333, 0.071], ["N", 0.8333, 0.6667, 0.071], ["N", 0.8333, 0.1667, 0.071], ["Ga", 0.0, 0.5, 0.114], ["Ga", 0.1667, 0.8333, 0.114], ["Ga", 0.0, 0.0, 0.114], ["Ga", 0.1667, 0.3333, 0.114], ["Ga", 0.3333, 0.6667, 0.114], ["Ga", 0.3333, 0.1667, 0.114], ["Ga", 0.5, 0.5, 0.114], ["Ga", 0.6667, 0.8333, 0.114], ["Ga", 0.5, 0.0, 0.114], ["Ga", 0.6667, 0.3333, 0.114], ["Ga", 0.8333, 0.6667, 0.114], ["Ga", 0.8333, 0.1667, 0.114], ["N", 0.1667, 0.6667, 0.1281], ["N", 0.3333, 1.0, 0.1281], ["N", 0.1667, 0.1667, 0.1281], ["N", 0.3333, 0.5, 0.1281], ["N", 0.5, 0.8333, 0.1281], ["N", 0.5, 0.3333, 0.1281], ["N", 0.6667, 0.6667, 0.1281], ["N", 0.8333, 1.0, 0.1281], ["N", 0.6667, 0.1667, 0.1281], ["N", 0.8333, 0.5, 0.1281], ["N", 0.0, 0.8333, 0.1281], ["N", 1.0, 0.3333, 0.1281], ["Ga", 0.1667, 0.6667, 0.171], ["Ga", 0.3333, 1.0, 0.171], ["Ga", 0.1667, 0.1667, 0.171], ["Ga", 0.3333, 0.5, 0.171], ["Ga", 0.5, 0.8333, 0.171], ["Ga", 0.5, 0.3333, 0.171], ["Ga", 0.6667, 0.6667, 0.171], ["Ga", 0.8333, 1.0, 0.171], ["Ga", 0.6667, 0.1667, 0.171], ["Ga", 0.8333, 0.5, 0.171], ["Ga", 0.0, 0.8333, 0.171], ["Ga", 1.0, 0.3333, 0.171], ["N", 0.0, 0.5, 0.1851], ["N", 0.1667, 0.8333, 0.1851], ["N", 0.0, 0.0, 0.1851], ["N", 0.1667, 0.3333, 0.1851], ["N", 0.3333, 0.6667, 0.1851], ["N", 0.3333, 0.1667, 0.1851], ["N", 0.5, 0.5, 0.1851], ["N", 0.6667, 0.8333, 0.1851], ["N", 0.5, 0.0, 0.1851], ["N", 0.6667, 0.3333, 0.1851], ["N", 0.8333, 0.6667, 0.1851], ["N", 0.8333, 0.1667, 0.1851], ["Ga", 0.0, 0.5, 0.228], ["Ga", 0.1667, 0.8333, 0.228], ["Ga", 0.0, 0.0, 0.228], ["Ga", 0.1667, 0.3333, 0.228], ["Ga", 0.3333, 0.6667, 0.228], ["Ga", 0.3333, 0.1667, 0.228], ["Ga", 0.5, 0.5, 0.228], ["Ga", 0.6667, 0.8333, 0.228], ["Ga", 0.5, 0.0, 0.228], ["Ga", 0.6667, 0.3333, 0.228], ["Ga", 0.8333, 0.6667, 0.228], ["Ga", 0.8333, 0.1667, 0.228], ["N", 0.1667, 0.6667, 0.2421], ["N", 0.3333, 1.0, 0.2421], ["N", 0.1667, 0.1667, 0.2421], ["N", 0.3333, 0.5, 0.2421], ["N", 0.5, 0.8333, 0.2421], ["N", 0.5, 0.3333, 0.2421], ["N", 0.6667, 0.6667, 0.2421], ["N", 0.8333, 1.0, 0.2421], ["N", 0.6667, 0.1667, 0.2421], ["N", 0.8333, 0.5, 0.2421], ["N", 0.0, 0.8333, 0.2421], ["N", 1.0, 0.3333, 0.2421], ["H", 0.3333, 1.0, 0.2644], ["H", 0.1667, 0.1667, 0.2644], ["H", 0.3333, 0.5, 0.2644], ["H", 0.5, 0.8333, 0.2644], ["H", 0.6667, 0.6667, 0.2644], ["H", 0.6667, 0.1667, 0.2644], ["H", 0.8333, 0.5, 0.2644], ["H", 0.0, 0.8333, 0.2644], ["H", 1.0, 0.3333, 0.2644], ["O", 0.3681, 0.3165, 0.9064], ["Ta", 0.1238, 0.9788, 0.6791], ["O", 0.7041, 0.3414, 0.7714], ["O", 0.0349, 0.3259, 0.9107], ["Dy", 0.8864, 0.5243, 0.6875], ["O", 0.0294, 0.5581, 0.8512], ["Dy", 0.5214, 0.6536, 0.7396], ["Ta", 0.9742, 0.3998, 0.8789], ["O", 0.4198, 0.9585, 0.8096], ["O", 0.976, 0.7179, 0.9071], ["O", 0.377, 0.7938, 0.7306], ["Ta", 0.7716, 0.7695, 0.6787], ["O", 0.8479, 0.9722, 0.8498], ["O", 0.1732, 0.8737, 0.959], ["O", 0.926, 0.8748, 0.7045], ["O", 0.3241, 0.5094, 0.7058], ["Ta", 0.498, 0.3256, 0.9375], ["Dy", 0.151, 0.764, 0.8789], ["Dy", 0.9674, 0.0484, 0.7368], ["Ta", 0.1888, 0.7521, 0.7309], ["O", 0.5781, 0.0789, 0.7101], ["O", 0.7033, 0.2288, 0.8287], ["O", 0.3719, 0.1213, 0.8575], ["O", 0.1432, 0.8108, 0.8318], ["Ta", 0.1744, 0.5013, 0.9379], ["O", 0.8865, 0.9104, 0.9105], ["Ta", 0.5918, 0.2414, 0.7391], ["Ta", 0.672, 0.8827, 0.8669], ["O", 0.8036, 0.1413, 0.9608], ["O", 0.3884, 0.5034, 0.7709], ["Dy", 0.5896, 0.1356, 0.8702], ["O", 0.2688, 0.6609, 0.8155], ["O", 0.9507, 0.6508, 0.7305], ["Ta", 0.0098, 0.135, 0.8308], ["Dy", 0.3494, 0.3262, 0.6889], ["O", 0.0023, 0.4973, 0.9584], ["O", 0.6749, 0.831, 0.6556], ["O", 0.4912, 0.3143, 0.723], ["O", 0.3587, 0.5571, 0.919], ["O", 0.18, 0.9923, 0.9098], ["O", 0.8275, 0.6574, 0.657], ["O", 0.1418, 0.8403, 0.6564], ["O", 0.7128, 0.0434, 0.8921], ["O", 0.6818, 0.9031, 0.7265], ["Ta", 0.4519, 0.8132, 0.8154], ["O", 0.2834, 0.6499, 0.9629], ["O", 0.1171, 0.5851, 0.7076], ["O", 0.7507, 0.3237, 0.709], ["O", 0.1121, 0.2447, 0.7563], ["O", 0.799, 0.359, 0.8928], ["Ta", 0.2584, 0.3258, 0.7828], ["O", 0.0894, 0.0402, 0.8153], ["O", 0.0242, 0.4972, 0.6569], ["O", 0.0026, 0.0097, 0.9602], ["O", 0.3611, 0.1694, 0.9612], ["O", 0.914, 0.6465, 0.7985], ["O", 0.1916, 0.8997, 0.7124], ["O", 0.5283, 0.8255, 0.7768], ["Ta", 0.8049, 0.2638, 0.7951], ["O", 0.5166, 0.0524, 0.6533], ["Ta", 0.5445, 0.6263, 0.9288], ["O", 0.1745, 0.3185, 0.8191], ["O", 0.34, 0.8714, 0.9065], ["O", 0.1184, 0.159, 0.8697], ["O", 0.521, 0.9215, 0.8549], ["O", 0.8138, 0.1553, 0.6576], ["Ta", 0.9899, 0.8646, 0.9337], ["O", 0.6198, 0.7395, 0.8955], ["O", 0.1771, 0.3595, 0.6579], ["O", 0.1563, 0.3515, 0.9608], ["O", 0.9723, 0.4393, 0.7971], ["O", 0.7197, 0.6889, 0.7606], ["Ta", 0.3504, 0.9839, 0.9367], ["O", 0.6621, 0.3543, 0.9592], ["O", 0.5801, 0.7607, 0.8338], ["O", 0.8667, 0.7035, 0.9592], ["O", 0.4565, 0.0655, 0.7559], ["O", 0.1123, 0.5715, 0.9034], ["O", 0.1617, 0.7598, 0.7721], ["O", 0.7047, 0.3457, 0.6552], ["Ta", 0.209, 0.5252, 0.6774], ["O", 0.1456, 0.1273, 0.7056], ["O", 0.0152, 0.9148, 0.7635], ["O", 0.6113, 0.7565, 0.9591], ["Dy", 0.2532, 0.9985, 0.7962], ["O", 0.6329, 0.5116, 0.9188], ["O", 0.7205, 0.1249, 0.7615], ["Ta", 0.5683, 0.9612, 0.7447], ["Dy", 0.8923, 0.1076, 0.9251], ["O", 0.2802, 0.1313, 0.6581], ["O", 0.6449, 0.6382, 0.703], ["Ta", 0.6734, 0.1773, 0.6741], ["O", 0.976, 0.964, 0.6541], ["O", 0.9515, 0.2636, 0.8541], ["O", 0.4816, 0.1609, 0.9141], ["O", 0.892, 0.1491, 0.801], ["O", 0.3304, 0.6712, 0.6548], ["O", 0.4742, 0.9783, 0.9621], ["O", 0.4707, 0.4609, 0.9613], ["Dy", 0.8481, 0.5191, 0.9309], ["Ta", 0.896, 0.7214, 0.7629], ["O", 0.4753, 0.4502, 0.6551], ["Ta", 0.2675, 0.1529, 0.8844], ["Ta", 0.0772, 0.636, 0.8117], ["O", 0.3423, 0.2186, 0.7855]]}, "structure_after_r2scan": {"lattice_angstrom": [[9.567, 5.524, 0.0], [-9.567, 5.524, 0.0], [0.0, 0.0, 45.563]], "sites_fractional": [["Ga", 0.0044, 0.4991, 0.6163], ["Ga", 0.1648, 0.8323, 0.6163], ["Ga", 0.9984, 0.9974, 0.6144], ["Ga", 0.1699, 0.3352, 0.6166], ["Ga", 0.3364, 0.6694, 0.6138], ["Ga", 0.3314, 0.1633, 0.6174], ["Ga", 0.4987, 0.4946, 0.6172], ["Ga", 0.667, 0.833, 0.6153], ["Ga", 0.501, 0.0049, 0.6144], ["Ga", 0.6698, 0.3358, 0.6149], ["Ga", 0.8345, 0.6666, 0.6149], ["Ga", 0.8347, 0.1653, 0.6156], ["N", 0.1675, 0.6678, 0.6017], ["N", 0.3311, 0.9986, 0.6018], ["N", 0.1668, 0.1676, 0.6025], ["N", 0.3347, 0.5007, 0.6015], ["N", 0.5027, 0.8374, 0.6019], ["N", 0.4992, 0.3267, 0.6019], ["N", 0.6656, 0.6639, 0.6021], ["N", 0.8332, 0.9999, 0.6014], ["N", 0.6714, 0.1696, 0.6007], ["N", 0.8385, 0.5021, 0.602], ["N", 0.999, 0.8315, 0.6007], ["N", 0.0017, 0.3317, 0.6023], ["Ga", 0.1664, 0.6671, 0.559], ["Ga", 0.3326, 0.0001, 0.5591], ["Ga", 0.1672, 0.1674, 0.5593], ["Ga", 0.3336, 0.4996, 0.559], ["Ga", 0.5006, 0.8342, 0.5587], ["Ga", 0.4995, 0.332, 0.5593], ["Ga", 0.6661, 0.6657, 0.5592], ["Ga", 0.8333, 0.0003, 0.5587], ["Ga", 0.6677, 0.1674, 0.5585], ["Ga", 0.8343, 0.5005, 0.5589], ["Ga", 1.0, 0.8328, 0.5585], ["Ga", 0.0004, 0.3331, 0.5592], ["N", 0.0, 0.5, 0.5447], ["N", 0.1667, 0.8333, 0.5447], ["N", 0.0, 0.0, 0.5447], ["N", 0.1667, 0.3333, 0.5447], ["N", 0.3333, 0.6667, 0.5447], ["N", 0.3333, 0.1667, 0.5447], ["N", 0.5, 0.5, 0.5447], ["N", 0.6667, 0.8333, 0.5447], ["N", 0.5, 0.0, 0.5447], ["N", 0.6667, 0.3333, 0.5447], ["N", 0.8333, 0.6667, 0.5447], ["N", 0.8333, 0.1667, 0.5447], ["Ga", 0.0, 0.5, 0.5018], ["Ga", 0.1667, 0.8333, 0.5018], ["Ga", 0.0, 0.0, 0.5018], ["Ga", 0.1667, 0.3333, 0.5018], ["Ga", 0.3333, 0.6667, 0.5018], ["Ga", 0.3333, 0.1667, 0.5018], ["Ga", 0.5, 0.5, 0.5018], ["Ga", 0.6667, 0.8333, 0.5018], ["Ga", 0.5, 0.0, 0.5018], ["Ga", 0.6667, 0.3333, 0.5018], ["Ga", 0.8333, 0.6667, 0.5018], ["Ga", 0.8333, 0.1667, 0.5018], ["N", 0.1667, 0.6667, 0.4877], ["N", 0.3333, 1.0, 0.4877], ["N", 0.1667, 0.1667, 0.4877], ["N", 0.3333, 0.5, 0.4877], ["N", 0.5, 0.8333, 0.4877], ["N", 0.5, 0.3333, 0.4877], ["N", 0.6667, 0.6667, 0.4877], ["N", 0.8333, 1.0, 0.4877], ["N", 0.6667, 0.1667, 0.4877], ["N", 0.8333, 0.5, 0.4877], ["N", 0.0, 0.8333, 0.4877], ["N", 1.0, 0.3333, 0.4877], ["Ga", 0.1667, 0.6667, 0.4448], ["Ga", 0.3333, 1.0, 0.4448], ["Ga", 0.1667, 0.1667, 0.4448], ["Ga", 0.3333, 0.5, 0.4448], ["Ga", 0.5, 0.8333, 0.4448], ["Ga", 0.5, 0.3333, 0.4448], ["Ga", 0.6667, 0.6667, 0.4448], ["Ga", 0.8333, 1.0, 0.4448], ["Ga", 0.6667, 0.1667, 0.4448], ["Ga", 0.8333, 0.5, 0.4448], ["Ga", 0.0, 0.8333, 0.4448], ["Ga", 1.0, 0.3333, 0.4448], ["N", 0.0, 0.5, 0.4307], ["N", 0.1667, 0.8333, 0.4307], ["N", 0.0, 0.0, 0.4307], ["N", 0.1667, 0.3333, 0.4307], ["N", 0.3333, 0.6667, 0.4307], ["N", 0.3333, 0.1667, 0.4307], ["N", 0.5, 0.5, 0.4307], ["N", 0.6667, 0.8333, 0.4307], ["N", 0.5, 0.0, 0.4307], ["N", 0.6667, 0.3333, 0.4307], ["N", 0.8333, 0.6667, 0.4307], ["N", 0.8333, 0.1667, 0.4307], ["Ga", 0.0, 0.5, 0.3878], ["Ga", 0.1667, 0.8333, 0.3878], ["Ga", 0.0, 0.0, 0.3878], ["Ga", 0.1667, 0.3333, 0.3878], ["Ga", 0.3333, 0.6667, 0.3878], ["Ga", 0.3333, 0.1667, 0.3878], ["Ga", 0.5, 0.5, 0.3878], ["Ga", 0.6667, 0.8333, 0.3878], ["Ga", 0.5, 0.0, 0.3878], ["Ga", 0.6667, 0.3333, 0.3878], ["Ga", 0.8333, 0.6667, 0.3878], ["Ga", 0.8333, 0.1667, 0.3878], ["N", 0.1667, 0.6667, 0.3737], ["N", 0.3333, 1.0, 0.3737], ["N", 0.1667, 0.1667, 0.3737], ["N", 0.3333, 0.5, 0.3737], ["N", 0.5, 0.8333, 0.3737], ["N", 0.5, 0.3333, 0.3737], ["N", 0.6667, 0.6667, 0.3737], ["N", 0.8333, 1.0, 0.3737], ["N", 0.6667, 0.1667, 0.3737], ["N", 0.8333, 0.5, 0.3737], ["N", 0.0, 0.8333, 0.3737], ["N", 1.0, 0.3333, 0.3737], ["H", 0.3333, 1.0, 0.3514], ["H", 0.1667, 0.1667, 0.3514], ["H", 0.3333, 0.5, 0.3514], ["H", 0.5, 0.8333, 0.3514], ["H", 0.6667, 0.6667, 0.3514], ["H", 0.6667, 0.1667, 0.3514], ["H", 0.8333, 0.5, 0.3514], ["H", 0.0, 0.8333, 0.3514], ["H", 1.0, 0.3333, 0.3514], ["Ga", 0.0015, 0.4997, 0.999], ["Ga", 0.1672, 0.8369, 0.9997], ["Ga", 0.9999, 0.0039, 0.0002], ["Ga", 0.1658, 0.3357, 0.0002], ["Ga", 0.3303, 0.6686, 0.0015], ["Ga", 0.3337, 0.166, 0.0017], ["Ga", 0.4963, 0.4972, 0.0017], ["Ga", 0.661, 0.8264, 0.9982], ["Ga", 0.5019, 0.0004, 0.0019], ["Ga", 0.6674, 0.3344, 0.0003], ["Ga", 0.8377, 0.673, 0.9996], ["Ga", 0.8305, 0.1647, 0.9989], ["N", 0.1625, 0.6693, 0.0144], ["N", 0.3332, 0.9997, 0.0149], ["N", 0.168, 0.1697, 0.0138], ["N", 0.3328, 0.5019, 0.0147], ["N", 0.5006, 0.8323, 0.0142], ["N", 0.5007, 0.3328, 0.0149], ["N", 0.667, 0.664, 0.0135], ["N", 0.8279, 0.994, 0.0133], ["N", 0.6662, 0.169, 0.0143], ["N", 0.8351, 0.5032, 0.0127], ["N", 0.0021, 0.8378, 0.0142], ["N", 0.9976, 0.3325, 0.0141], ["Ga", 0.1654, 0.667, 0.057], ["Ga", 0.3329, 0.9995, 0.0574], ["Ga", 0.1666, 0.1673, 0.0569], ["Ga", 0.3329, 0.5, 0.0573], ["Ga", 0.5007, 0.833, 0.057], ["Ga", 0.5005, 0.3332, 0.0574], ["Ga", 0.6673, 0.6669, 0.0567], ["Ga", 0.8321, 0.9989, 0.0563], ["Ga", 0.6671, 0.1674, 0.057], ["Ga", 0.8341, 0.5008, 0.0563], ["Ga", 0.0006, 0.834, 0.0569], ["Ga", 0.9994, 0.3333, 0.0566], ["N", 0.0, 0.5, 0.071], ["N", 0.1667, 0.8333, 0.071], ["N", 0.0, 0.0, 0.071], ["N", 0.1667, 0.3333, 0.071], ["N", 0.3333, 0.6667, 0.071], ["N", 0.3333, 0.1667, 0.071], ["N", 0.5, 0.5, 0.071], ["N", 0.6667, 0.8333, 0.071], ["N", 0.5, 0.0, 0.071], ["N", 0.6667, 0.3333, 0.071], ["N", 0.8333, 0.6667, 0.071], ["N", 0.8333, 0.1667, 0.071], ["Ga", 0.0, 0.5, 0.114], ["Ga", 0.1667, 0.8333, 0.114], ["Ga", 0.0, 0.0, 0.114], ["Ga", 0.1667, 0.3333, 0.114], ["Ga", 0.3333, 0.6667, 0.114], ["Ga", 0.3333, 0.1667, 0.114], ["Ga", 0.5, 0.5, 0.114], ["Ga", 0.6667, 0.8333, 0.114], ["Ga", 0.5, 0.0, 0.114], ["Ga", 0.6667, 0.3333, 0.114], ["Ga", 0.8333, 0.6667, 0.114], ["Ga", 0.8333, 0.1667, 0.114], ["N", 0.1667, 0.6667, 0.1281], ["N", 0.3333, 1.0, 0.1281], ["N", 0.1667, 0.1667, 0.1281], ["N", 0.3333, 0.5, 0.1281], ["N", 0.5, 0.8333, 0.1281], ["N", 0.5, 0.3333, 0.1281], ["N", 0.6667, 0.6667, 0.1281], ["N", 0.8333, 1.0, 0.1281], ["N", 0.6667, 0.1667, 0.1281], ["N", 0.8333, 0.5, 0.1281], ["N", 0.0, 0.8333, 0.1281], ["N", 1.0, 0.3333, 0.1281], ["Ga", 0.1667, 0.6667, 0.171], ["Ga", 0.3333, 1.0, 0.171], ["Ga", 0.1667, 0.1667, 0.171], ["Ga", 0.3333, 0.5, 0.171], ["Ga", 0.5, 0.8333, 0.171], ["Ga", 0.5, 0.3333, 0.171], ["Ga", 0.6667, 0.6667, 0.171], ["Ga", 0.8333, 1.0, 0.171], ["Ga", 0.6667, 0.1667, 0.171], ["Ga", 0.8333, 0.5, 0.171], ["Ga", 0.0, 0.8333, 0.171], ["Ga", 1.0, 0.3333, 0.171], ["N", 0.0, 0.5, 0.1851], ["N", 0.1667, 0.8333, 0.1851], ["N", 0.0, 0.0, 0.1851], ["N", 0.1667, 0.3333, 0.1851], ["N", 0.3333, 0.6667, 0.1851], ["N", 0.3333, 0.1667, 0.1851], ["N", 0.5, 0.5, 0.1851], ["N", 0.6667, 0.8333, 0.1851], ["N", 0.5, 0.0, 0.1851], ["N", 0.6667, 0.3333, 0.1851], ["N", 0.8333, 0.6667, 0.1851], ["N", 0.8333, 0.1667, 0.1851], ["Ga", 0.0, 0.5, 0.228], ["Ga", 0.1667, 0.8333, 0.228], ["Ga", 0.0, 0.0, 0.228], ["Ga", 0.1667, 0.3333, 0.228], ["Ga", 0.3333, 0.6667, 0.228], ["Ga", 0.3333, 0.1667, 0.228], ["Ga", 0.5, 0.5, 0.228], ["Ga", 0.6667, 0.8333, 0.228], ["Ga", 0.5, 0.0, 0.228], ["Ga", 0.6667, 0.3333, 0.228], ["Ga", 0.8333, 0.6667, 0.228], ["Ga", 0.8333, 0.1667, 0.228], ["N", 0.1667, 0.6667, 0.2421], ["N", 0.3333, 1.0, 0.2421], ["N", 0.1667, 0.1667, 0.2421], ["N", 0.3333, 0.5, 0.2421], ["N", 0.5, 0.8333, 0.2421], ["N", 0.5, 0.3333, 0.2421], ["N", 0.6667, 0.6667, 0.2421], ["N", 0.8333, 1.0, 0.2421], ["N", 0.6667, 0.1667, 0.2421], ["N", 0.8333, 0.5, 0.2421], ["N", 0.0, 0.8333, 0.2421], ["N", 1.0, 0.3333, 0.2421], ["H", 0.3333, 1.0, 0.2644], ["H", 0.1667, 0.1667, 0.2644], ["H", 0.3333, 0.5, 0.2644], ["H", 0.5, 0.8333, 0.2644], ["H", 0.6667, 0.6667, 0.2644], ["H", 0.6667, 0.1667, 0.2644], ["H", 0.8333, 0.5, 0.2644], ["H", 0.0, 0.8333, 0.2644], ["H", 1.0, 0.3333, 0.2644], ["O", 0.3721, 0.3172, 0.9064], ["Ta", 0.13, 0.9809, 0.6792], ["O", 0.714, 0.347, 0.7709], ["O", 0.0403, 0.3294, 0.9104], ["Dy", 0.8909, 0.5271, 0.6873], ["O", 0.0362, 0.5637, 0.8509], ["Dy", 0.5322, 0.6603, 0.7389], ["Ta", 0.9829, 0.4049, 0.8784], ["O", 0.431, 0.9623, 0.8089], ["O", 0.9796, 0.7171, 0.9069], ["O", 0.382, 0.7941, 0.7307], ["Ta", 0.78, 0.7766, 0.679], ["O", 0.8602, 0.9827, 0.8484], ["O", 0.1765, 0.8753, 0.9587], ["O", 0.9359, 0.8802, 0.7051], ["O", 0.3329, 0.5126, 0.7054], ["Ta", 0.4995, 0.3265, 0.9375], ["Dy", 0.1563, 0.7673, 0.8787], ["Dy", 0.9889, 0.0575, 0.7381], ["Ta", 0.1939, 0.7522, 0.7306], ["O", 0.5834, 0.082, 0.7101], ["O", 0.7188, 0.236, 0.8282], ["O", 0.3868, 0.1282, 0.8571], ["O", 0.1536, 0.818, 0.8315], ["Ta", 0.1788, 0.5033, 0.9376], ["O", 0.8949, 0.9137, 0.9094], ["Ta", 0.5997, 0.2436, 0.739], ["Ta", 0.6873, 0.8918, 0.867], ["O", 0.809, 0.1439, 0.9605], ["O", 0.4064, 0.5117, 0.7714], ["Dy", 0.6045, 0.1459, 0.8697], ["O", 0.28, 0.6681, 0.8159], ["O", 0.9581, 0.6528, 0.7305], ["Ta", 0.0238, 0.1447, 0.8294], ["Dy", 0.3578, 0.3305, 0.6892], ["O", 0.0058, 0.4998, 0.9579], ["O", 0.6799, 0.8325, 0.6555], ["O", 0.502, 0.3187, 0.7223], ["O", 0.3622, 0.5569, 0.9189], ["O", 0.185, 0.9908, 0.9089], ["O", 0.8339, 0.6628, 0.6571], ["O", 0.1467, 0.8437, 0.656], ["O", 0.7277, 0.0528, 0.8921], ["O", 0.6783, 0.9011, 0.7247], ["Ta", 0.4643, 0.8183, 0.8156], ["O", 0.2876, 0.6513, 0.9627], ["O", 0.1218, 0.5851, 0.7074], ["O", 0.7593, 0.3257, 0.7088], ["O", 0.1359, 0.2566, 0.7555], ["O", 0.8057, 0.3636, 0.8916], ["Ta", 0.278, 0.3333, 0.783], ["O", 0.1049, 0.053, 0.813], ["O", 0.0282, 0.4998, 0.6567], ["O", 0.005, 0.0091, 0.9598], ["O", 0.363, 0.1694, 0.961], ["O", 0.9237, 0.6536, 0.7986], ["O", 0.1998, 0.9008, 0.7118], ["O", 0.5395, 0.8285, 0.7768], ["Ta", 0.8166, 0.2711, 0.7942], ["O", 0.5199, 0.0555, 0.6533], ["Ta", 0.549, 0.6293, 0.9286], ["O", 0.19, 0.328, 0.8187], ["O", 0.3446, 0.8706, 0.9065], ["O", 0.1308, 0.1603, 0.8684], ["O", 0.5407, 0.9343, 0.8542], ["O", 0.817, 0.1584, 0.657], ["Ta", 0.9951, 0.8652, 0.933], ["O", 0.6249, 0.7456, 0.8959], ["O", 0.1795, 0.3591, 0.6579], ["O", 0.1581, 0.3509, 0.9603], ["O", 0.9836, 0.4474, 0.7959], ["O", 0.7351, 0.7038, 0.7599], ["Ta", 0.355, 0.9845, 0.9363], ["O", 0.6656, 0.3554, 0.9589], ["O", 0.5929, 0.7673, 0.8344], ["O", 0.8702, 0.7036, 0.9586], ["O", 0.4606, 0.0669, 0.7552], ["O", 0.1214, 0.5751, 0.9027], ["O", 0.1691, 0.7599, 0.7719], ["O", 0.7076, 0.348, 0.6554], ["Ta", 0.2138, 0.5255, 0.6775], ["O", 0.158, 0.1307, 0.706], ["O", 0.0358, 0.9202, 0.7632], ["O", 0.6149, 0.7582, 0.9591], ["Dy", 0.2662, 0.0038, 0.7945], ["O", 0.6354, 0.5126, 0.9188], ["O", 0.7249, 0.1276, 0.7613], ["Ta", 0.5721, 0.9618, 0.7448], ["Dy", 0.9037, 0.1124, 0.9255], ["O", 0.2841, 0.1349, 0.6578], ["O", 0.6549, 0.6406, 0.7027], ["Ta", 0.6773, 0.1792, 0.6741], ["O", 0.9806, 0.9668, 0.6544], ["O", 0.9695, 0.2744, 0.8529], ["O", 0.4844, 0.1616, 0.9139], ["O", 0.9083, 0.1586, 0.7989], ["O", 0.3331, 0.6706, 0.6546], ["O", 0.4778, 0.9793, 0.9621], ["O", 0.4726, 0.4615, 0.9612], ["Dy", 0.8498, 0.5185, 0.9303], ["Ta", 0.908, 0.728, 0.7628], ["O", 0.4817, 0.4532, 0.655], ["Ta", 0.2782, 0.1542, 0.8838], ["Ta", 0.0876, 0.6428, 0.8114], ["O", 0.3618, 0.2258, 0.785]]}, "definitions": "The barrier for holes is the channel's valence edge less the insulator's, and that for electrons is the insulator's conduction edge less the channel's. By our own rule, the glass's valence edge passes over one filled level for every 20 anions, which in oxides usually puts it 0.2 to 0.7 eV under the highest, and with nitrogen can put it further. Its conduction edge passes over up to as many empty levels that are spread over fewer than ten atoms.", "notes_on_the_results": {"known_limit": "Against 12 measured cases on GaN and SiC, ten of this method's conduction edges were within about 0.8 eV, as often high as low. MgO's was about 3 eV too low, and that of an oxide of Al and Ti 1.5 eV too high. So a change in the barrier for electrons between insulators was no better than predicting none. Where our DFT code holds a lanthanide's 4f shell in the core, it uses pslibrary's PAW files with an added f projector. That projector was set by agreement with VASP, so a repeat in VASP isn't wholly independent. "}, "run_times": ["r²SCAN and HSE06 on the channel's crystal in our DFT code (4 atoms): 11 s on 16 vCPUs (Intel Xeon).", "melt, quench and vibrations of the glass with PET-MAD, 6 runs (96 atoms): 2,187 to 2,338 s each on 4 vCPUs (AMD EPYC).", "r²SCAN relaxation of the glass in our DFT code, 6 runs (96 atoms): 128 to 1,449 s each on 16 vCPUs (AMD EPYC, Intel Xeon).", "levels of the glass in our DFT code, once with HSE06 and twice with dielectric-dependent PBE0, 6 runs (96 atoms): 197 to 603 s each on 16 vCPUs (AMD EPYC, Intel Xeon).", "melt and quench of the insulator on the channel with PET-MAD, 10 runs (273 atoms): 605 to 2,286 s each on 16 vCPUs (AMD EPYC, Intel Xeon).", "r²SCAN relaxation of the stack in our DFT code, 10 runs (363 atoms): 354 to 879 s each on 16 vCPUs (AMD EPYC, Intel Xeon)."]}